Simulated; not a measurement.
{"formula": "Ra4SnI4", "space_group": "C2/m", "property": "Mössbauer parameters", "of": {"nucleus": "119Sn"}, "method": {"name": "r²SCAN+rVV10", "program": "dft", "known_error": "In our tests its isomer shifts missed 27 measured ones by 0.12 mm/s on average, and its splittings were typically a quarter off, and too large for tin(II)."}, "notes": ["The parameters are for atoms at rest. Velocities are for the γ ray of 23.87 keV. The splitting has the sign of eQVzz, for the excited level's tabulated quadrupole moment Q of −132 mb (Stone, IAEA, INDC(NDS)-0833, 2021).", "The isomer shift is against CaSnO₃ or SnO₂, from the density at the nucleus by a straight line that is fitted to the measured shifts of 27 sites. How well it ranks similar crystals hasn't been tested.", "Spin–orbit coupling is left out, which can move the gradients at and beside Sn and I. In our tests it moved some heavy elements' by next to nothing, and Bi's in Bi₂Se₃ by over half.", "The remaining notes are on the crystal's structure and ground state.", "Nearly all the compounds of Ra from which the hull is built are copies of like elements' compounds, so a missing competing phase is likelier than usual."], "caution": "The crystal's structure or ground state is in some doubt; see the notes after the results.", "structure": {"cell": {"a": 17.83, "b": 5.388, "c": 9.773, "beta": 108.66}, "sites": [["Ra", "4i", 0.1671, 0, 0.2927], ["Ra", "4i", 0.4193, 0, 0.1509], ["Sn", "2a", 0, 0, 0], ["I", "4i", 0.2336, 0, 0.8244], ["I", "4i", 0.3879, 0, 0.5183]], "relaxed_in": "r²SCAN+rVV10", "starting_structure": "a guess, made by putting other elements into another crystal's structure, with its cell estimated from like compounds, by learned potentials and a fit to DFT's volumes"}, "values": {"sites": {"Sn": {"isomer_shift_mm_per_s": 1.94, "quadrupole_splitting_mm_per_s": -0.2, "Vzz_1e21_V_per_m2": 2.21, "asymmetry": 0.78, "Vzz_axis": "at 86° to its shortest bond (to Ra)"}}}, "ground_state": {"method": "r²SCAN+rVV10", "program": "dft", "energy_above_hull_meV_per_atom": 17, "magnetic_order": "none"}, "notes_on_the_results": {"notes": ["By Löwdin's projections, Sn's valence shell holds 1.34 s and 3.35 p electrons, of which the p orbital along the axis of Vzz holds 1.13 electrons, and the two across it 1.11 each on average. These counts move charge from anions to cations, so they compare only between sites with like neighbours, and to about 0.03 electron. In our tests an imbalance of under 0.2 electron followed the gradient poorly. In a few test crystals an s electron was worth about +3.6 mm/s of shift, and a p electron −0.4.", "The remaining notes are on the crystal's structure and ground state.", "The crystal's relaxation moved far from the starting structure.", "At its size, the gap in r²SCAN+rVV10 is typically 20 to 40% too narrow, by our tests, and can be under half the real one."]}, "run_times": {"this_property": ["r²SCAN+rVV10 single point with electric field gradients (9 atoms, 108 k-points): 27 s on 16 vCPUs (Intel Xeon).", "r²SCAN+rVV10 single point (9 atoms, 108 k-points): 30 s on 16 vCPUs (Intel Xeon).", "Together these used 15 vCPU-minutes."]}}